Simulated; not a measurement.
{"material": "amorphous La₂Si₂O₇ on GaN", "family": "amorphous insulators on GaN and silicon carbide", "design": {"channel": "GaN", "host": "Si", "guest": "La", "share": 0.5, "nitrogen": 0}, "what": "one periodic stack of amorphous La₂Si₂O₇ and GaN(0001), with two interfaces", "formula": "Ga120La20H18N120O79Si20", "method": "Quenched from the melt with the learned potential PET-MAD, and partly relaxed in r²SCAN with the channel's inner planes held. The barriers use this stack's line-up, HSE06 edges for the channel, and dielectric-dependent PBE0 edges for the vibrating glass. The channel is two mirrored halves, whose backs are capped with hydrogen and face each other across a gap.", "check_against_measurements": {"summary": "Barriers for holes were compared with 18 photoemission values from three groups, mostly of simple oxides on GaN. A change of insulator within one group's values was 0.63 eV off, against 1.03 eV for predicting no change, but among the metal oxides alone it was hardly better than predicting no change. Barriers for electrons failed the same check (1.6 eV off, no better than no change), and oxynitrides, the interface's own dipole and the other properties are unchecked.", "properties": {"barrier for holes": {"bar": "missed, with an error in a change of 0.63 eV, where 0.5 was allowed and predicting no change gives 1.03", "least_change_taken_as_resolved": "0.65 eV"}}, "failed": {"barrier for electrons": "an error in a change of 1.63 eV, against a bar of 0.50 and 1.60 for predicting no change"}}, "known_limit": "Against 12 measured cases on GaN and SiC, ten of this method's conduction edges were within about 0.8 eV, as often high as low. MgO's was about 3 eV too low, and that of an oxide of Al and Ti 1.5 eV too high. So a change in the barrier for electrons between insulators was no better than predicting none.", "caveats": ["By our own rule, a cell is partly crystallised if its cations' strongest Bragg peak is over half a perfect crystal's. Glassy ones have 0.15 to 0.4 of it, and some lie between.", "The hybrid's gaps of these glasses can miss those of real films by about 2 eV either way. Silica's is 9.9 eV against a measured 8.9 (Afanas'ev and Stesmans, 2000), and MgO's barriers on GaN are 2.3 eV for holes and 0.1 for electrons, against a measured 1.2 and 2.8 (Supardan and colleagues, 2019)."], "against_photoemission": "This very pair wasn't compared. In the check's La₂O₃ on GaN, the barrier for holes is 0.97 eV below one group's measured value. In the check's SiO₂ on GaN, the barrier for holes is within 0.1 eV of the median of 2 series of measurements (whose values span 1.2 eV). This design may miss by another amount.", "quench_ps": 13.8, "partly_crystallised": false, "strongest_bragg_peak_of_the_cations": 0.221, "barriers_ev": {"electrons": 3.199, "holes": 0.396}, "r2scan_gap_at_one_k_point_ev": 1.939, "largest_force_left_ev_angstrom": 0.286, "structure_from_learned_potential": {"lattice_angstrom": [[9.567, 5.524, 0.0], [-9.567, 5.524, 0.0], [0.0, 0.0, 47.762]], "sites_fractional": [["Ga", 0.9977, 0.4939, 0.5859], ["Ga", 0.1597, 0.8275, 0.5893], ["Ga", 0.9965, 0.9955, 0.5859], ["Ga", 0.1629, 0.329, 0.5864], ["Ga", 0.3269, 0.6596, 0.5871], ["Ga", 0.3299, 0.163, 0.5808], ["Ga", 0.4889, 0.4969, 0.5886], ["Ga", 0.6611, 0.8275, 0.59], ["Ga", 0.5064, 0.0039, 0.5886], ["Ga", 0.6698, 0.3382, 0.5867], ["Ga", 0.8333, 0.667, 0.5859], ["Ga", 0.8349, 0.1635, 0.585], ["N", 0.163, 0.6657, 0.5745], ["N", 0.3323, 0.9952, 0.5762], ["N", 0.1635, 0.1625, 0.5731], ["N", 0.3293, 0.4955, 0.5725], ["N", 0.4961, 0.8314, 0.5756], ["N", 0.4978, 0.3327, 0.5753], ["N", 0.6602, 0.6602, 0.5753], ["N", 0.8276, 0.9905, 0.5736], ["N", 0.6685, 0.1709, 0.5735], ["N", 0.8342, 0.5021, 0.5728], ["N", 0.0002, 0.8317, 0.5728], ["N", 0.9999, 0.3288, 0.5724], ["Ga", 0.1662, 0.6667, 0.5333], ["Ga", 0.3331, 0.997, 0.533], ["Ga", 0.1647, 0.1664, 0.5319], ["Ga", 0.3331, 0.4996, 0.5325], ["Ga", 0.5, 0.8328, 0.5339], ["Ga", 0.5016, 0.3355, 0.5326], ["Ga", 0.6657, 0.6663, 0.5337], ["Ga", 0.8319, 0.9977, 0.5329], ["Ga", 0.6671, 0.1674, 0.5328], ["Ga", 0.834, 0.5008, 0.5324], ["Ga", 0.0004, 0.8329, 0.5326], ["Ga", 0.0002, 0.333, 0.5322], ["N", 0.0, 0.5, 0.5197], ["N", 0.1667, 0.8333, 0.5197], ["N", 0.0, 0.0, 0.5197], ["N", 0.1667, 0.3333, 0.5197], ["N", 0.3333, 0.6667, 0.5197], ["N", 0.3333, 0.1667, 0.5197], ["N", 0.5, 0.5, 0.5197], ["N", 0.6667, 0.8333, 0.5197], ["N", 0.5, 0.0, 0.5197], ["N", 0.6667, 0.3333, 0.5197], ["N", 0.8333, 0.6667, 0.5197], ["N", 0.8333, 0.1667, 0.5197], ["Ga", 0.0, 0.5, 0.4787], ["Ga", 0.1667, 0.8333, 0.4787], ["Ga", 0.0, 0.0, 0.4787], ["Ga", 0.1667, 0.3333, 0.4787], ["Ga", 0.3333, 0.6667, 0.4787], ["Ga", 0.3333, 0.1667, 0.4787], ["Ga", 0.5, 0.5, 0.4787], ["Ga", 0.6667, 0.8333, 0.4787], ["Ga", 0.5, 0.0, 0.4787], ["Ga", 0.6667, 0.3333, 0.4787], ["Ga", 0.8333, 0.6667, 0.4787], ["Ga", 0.8333, 0.1667, 0.4787], ["N", 0.1667, 0.6667, 0.4653], ["N", 0.3333, 1.0, 0.4653], ["N", 0.1667, 0.1667, 0.4653], ["N", 0.3333, 0.5, 0.4653], ["N", 0.5, 0.8333, 0.4653], ["N", 0.5, 0.3333, 0.4653], ["N", 0.6667, 0.6667, 0.4653], ["N", 0.8333, 1.0, 0.4653], ["N", 0.6667, 0.1667, 0.4653], ["N", 0.8333, 0.5, 0.4653], ["N", 0.0, 0.8333, 0.4653], ["N", 1.0, 0.3333, 0.4653], ["Ga", 0.1667, 0.6667, 0.4243], ["Ga", 0.3333, 1.0, 0.4243], ["Ga", 0.1667, 0.1667, 0.4243], ["Ga", 0.3333, 0.5, 0.4243], ["Ga", 0.5, 0.8333, 0.4243], ["Ga", 0.5, 0.3333, 0.4243], ["Ga", 0.6667, 0.6667, 0.4243], ["Ga", 0.8333, 1.0, 0.4243], ["Ga", 0.6667, 0.1667, 0.4243], ["Ga", 0.8333, 0.5, 0.4243], ["Ga", 0.0, 0.8333, 0.4243], ["Ga", 1.0, 0.3333, 0.4243], ["N", 0.0, 0.5, 0.4109], ["N", 0.1667, 0.8333, 0.4109], ["N", 0.0, 0.0, 0.4109], ["N", 0.1667, 0.3333, 0.4109], ["N", 0.3333, 0.6667, 0.4109], ["N", 0.3333, 0.1667, 0.4109], ["N", 0.5, 0.5, 0.4109], ["N", 0.6667, 0.8333, 0.4109], ["N", 0.5, 0.0, 0.4109], ["N", 0.6667, 0.3333, 0.4109], ["N", 0.8333, 0.6667, 0.4109], ["N", 0.8333, 0.1667, 0.4109], ["Ga", 0.0, 0.5, 0.3699], ["Ga", 0.1667, 0.8333, 0.3699], ["Ga", 0.0, 0.0, 0.3699], ["Ga", 0.1667, 0.3333, 0.3699], ["Ga", 0.3333, 0.6667, 0.3699], ["Ga", 0.3333, 0.1667, 0.3699], ["Ga", 0.5, 0.5, 0.3699], ["Ga", 0.6667, 0.8333, 0.3699], ["Ga", 0.5, 0.0, 0.3699], ["Ga", 0.6667, 0.3333, 0.3699], ["Ga", 0.8333, 0.6667, 0.3699], ["Ga", 0.8333, 0.1667, 0.3699], ["N", 0.1667, 0.6667, 0.3565], ["N", 0.3333, 1.0, 0.3565], ["N", 0.1667, 0.1667, 0.3565], ["N", 0.3333, 0.5, 0.3565], ["N", 0.5, 0.8333, 0.3565], ["N", 0.5, 0.3333, 0.3565], ["N", 0.6667, 0.6667, 0.3565], ["N", 0.8333, 1.0, 0.3565], ["N", 0.6667, 0.1667, 0.3565], ["N", 0.8333, 0.5, 0.3565], ["N", 0.0, 0.8333, 0.3565], ["N", 1.0, 0.3333, 0.3565], ["H", 0.3333, 1.0, 0.3352], ["H", 0.1667, 0.1667, 0.3352], ["H", 0.3333, 0.5, 0.3352], ["H", 0.5, 0.8333, 0.3352], ["H", 0.6667, 0.6667, 0.3352], ["H", 0.6667, 0.1667, 0.3352], ["H", 0.8333, 0.5, 0.3352], ["H", 0.0, 0.8333, 0.3352], ["H", 1.0, 0.3333, 0.3352], ["Ga", 0.0033, 0.501, 0.0009], ["Ga", 0.1626, 0.8336, 0.0007], ["Ga", 0.9967, 0.9997, 0.0005], ["Ga", 0.1645, 0.3332, 0.0036], ["Ga", 0.3318, 0.6683, 0.9979], ["Ga", 0.3309, 0.1698, 0.997], ["Ga", 0.4958, 0.4954, 0.01], ["Ga", 0.6629, 0.8339, 0.9978], ["Ga", 0.4928, 0.0034, 0.9972], ["Ga", 0.6768, 0.3417, 0.9984], ["Ga", 0.8343, 0.6672, 0.0011], ["Ga", 0.8413, 0.169, 0.9991], ["N", 0.1694, 0.6705, 0.0134], ["N", 0.3291, 0.0036, 0.0123], ["N", 0.1651, 0.1655, 0.0134], ["N", 0.3333, 0.5042, 0.0149], ["N", 0.497, 0.8358, 0.0114], ["N", 0.5029, 0.3306, 0.0131], ["N", 0.6642, 0.666, 0.0127], ["N", 0.8286, 0.9949, 0.0133], ["N", 0.6679, 0.1688, 0.0108], ["N", 0.8386, 0.5046, 0.0139], ["N", 0.9973, 0.834, 0.0145], ["N", 0.9989, 0.3339, 0.0153], ["Ga", 0.1672, 0.6673, 0.0542], ["Ga", 0.3332, 0.0004, 0.0536], ["Ga", 0.1667, 0.1655, 0.0544], ["Ga", 0.3311, 0.5013, 0.056], ["Ga", 0.4994, 0.834, 0.0532], ["Ga", 0.5003, 0.3293, 0.055], ["Ga", 0.6692, 0.6698, 0.0552], ["Ga", 0.8329, 0.9996, 0.0541], ["Ga", 0.667, 0.1664, 0.053], ["Ga", 0.8342, 0.5003, 0.0546], ["Ga", 0.0005, 0.834, 0.0549], ["Ga", 0.9986, 0.3329, 0.0553], ["N", 0.0, 0.5, 0.0678], ["N", 0.1667, 0.8333, 0.0678], ["N", 0.0, 0.0, 0.0678], ["N", 0.1667, 0.3333, 0.0678], ["N", 0.3333, 0.6667, 0.0678], ["N", 0.3333, 0.1667, 0.0678], ["N", 0.5, 0.5, 0.0678], ["N", 0.6667, 0.8333, 0.0678], ["N", 0.5, 0.0, 0.0678], ["N", 0.6667, 0.3333, 0.0678], ["N", 0.8333, 0.6667, 0.0678], ["N", 0.8333, 0.1667, 0.0678], ["Ga", 0.0, 0.5, 0.1088], ["Ga", 0.1667, 0.8333, 0.1088], ["Ga", 0.0, 0.0, 0.1088], ["Ga", 0.1667, 0.3333, 0.1088], ["Ga", 0.3333, 0.6667, 0.1088], ["Ga", 0.3333, 0.1667, 0.1088], ["Ga", 0.5, 0.5, 0.1088], ["Ga", 0.6667, 0.8333, 0.1088], ["Ga", 0.5, 0.0, 0.1088], ["Ga", 0.6667, 0.3333, 0.1088], ["Ga", 0.8333, 0.6667, 0.1088], ["Ga", 0.8333, 0.1667, 0.1088], ["N", 0.1667, 0.6667, 0.1222], ["N", 0.3333, 1.0, 0.1222], ["N", 0.1667, 0.1667, 0.1222], ["N", 0.3333, 0.5, 0.1222], ["N", 0.5, 0.8333, 0.1222], ["N", 0.5, 0.3333, 0.1222], ["N", 0.6667, 0.6667, 0.1222], ["N", 0.8333, 1.0, 0.1222], ["N", 0.6667, 0.1667, 0.1222], ["N", 0.8333, 0.5, 0.1222], ["N", 0.0, 0.8333, 0.1222], ["N", 1.0, 0.3333, 0.1222], ["Ga", 0.1667, 0.6667, 0.1631], ["Ga", 0.3333, 1.0, 0.1631], ["Ga", 0.1667, 0.1667, 0.1631], ["Ga", 0.3333, 0.5, 0.1631], ["Ga", 0.5, 0.8333, 0.1631], ["Ga", 0.5, 0.3333, 0.1631], ["Ga", 0.6667, 0.6667, 0.1631], ["Ga", 0.8333, 1.0, 0.1631], ["Ga", 0.6667, 0.1667, 0.1631], ["Ga", 0.8333, 0.5, 0.1631], ["Ga", 0.0, 0.8333, 0.1631], ["Ga", 1.0, 0.3333, 0.1631], ["N", 0.0, 0.5, 0.1765], ["N", 0.1667, 0.8333, 0.1765], ["N", 0.0, 0.0, 0.1765], ["N", 0.1667, 0.3333, 0.1765], ["N", 0.3333, 0.6667, 0.1765], ["N", 0.3333, 0.1667, 0.1765], ["N", 0.5, 0.5, 0.1765], ["N", 0.6667, 0.8333, 0.1765], ["N", 0.5, 0.0, 0.1765], ["N", 0.6667, 0.3333, 0.1765], ["N", 0.8333, 0.6667, 0.1765], ["N", 0.8333, 0.1667, 0.1765], ["Ga", 0.0, 0.5, 0.2175], ["Ga", 0.1667, 0.8333, 0.2175], ["Ga", 0.0, 0.0, 0.2175], ["Ga", 0.1667, 0.3333, 0.2175], ["Ga", 0.3333, 0.6667, 0.2175], ["Ga", 0.3333, 0.1667, 0.2175], ["Ga", 0.5, 0.5, 0.2175], ["Ga", 0.6667, 0.8333, 0.2175], ["Ga", 0.5, 0.0, 0.2175], ["Ga", 0.6667, 0.3333, 0.2175], ["Ga", 0.8333, 0.6667, 0.2175], ["Ga", 0.8333, 0.1667, 0.2175], ["N", 0.1667, 0.6667, 0.2309], ["N", 0.3333, 1.0, 0.2309], ["N", 0.1667, 0.1667, 0.2309], ["N", 0.3333, 0.5, 0.2309], ["N", 0.5, 0.8333, 0.2309], ["N", 0.5, 0.3333, 0.2309], ["N", 0.6667, 0.6667, 0.2309], ["N", 0.8333, 1.0, 0.2309], ["N", 0.6667, 0.1667, 0.2309], ["N", 0.8333, 0.5, 0.2309], ["N", 0.0, 0.8333, 0.2309], ["N", 1.0, 0.3333, 0.2309], ["H", 0.3333, 1.0, 0.2523], ["H", 0.1667, 0.1667, 0.2523], ["H", 0.3333, 0.5, 0.2523], ["H", 0.5, 0.8333, 0.2523], ["H", 0.6667, 0.6667, 0.2523], ["H", 0.6667, 0.1667, 0.2523], ["H", 0.8333, 0.5, 0.2523], ["H", 0.0, 0.8333, 0.2523], ["H", 1.0, 0.3333, 0.2523], ["O", 0.4456, 0.4823, 0.6279], ["O", 0.696, 0.3932, 0.6247], ["O", 0.5282, 0.9098, 0.728], ["La", 0.6264, 0.4399, 0.78], ["O", 0.4038, 0.2395, 0.7627], ["Si", 0.0855, 0.7168, 0.8315], ["O", 0.7085, 0.4123, 0.962], ["O", 0.2536, 0.0955, 0.9012], ["La", 0.5726, 0.7746, 0.8501], ["O", 0.8909, 0.2058, 0.7918], ["O", 0.6807, 0.4793, 0.915], ["O", 0.3747, 0.5235, 0.8592], ["La", 0.3932, 0.9554, 0.8047], ["O", 0.6391, 0.8077, 0.9592], ["La", 0.2173, 0.6723, 0.6738], ["O", 0.7083, 0.7705, 0.8105], ["La", 0.8511, 0.664, 0.8824], ["O", 0.119, 0.8176, 0.9623], ["Si", 0.5861, 0.066, 0.8737], ["O", 0.9635, 0.8571, 0.6703], ["Si", 0.5961, 0.7444, 0.7856], ["O", 0.999, 0.1409, 0.8874], ["O", 0.9913, 0.8247, 0.9168], ["O", 0.7146, 0.5011, 0.7016], ["O", 0.8275, 0.1261, 0.6224], ["O", 0.8714, 0.1541, 0.9624], ["O", 0.0207, 0.7122, 0.8005], ["La", 0.2265, 0.063, 0.7281], ["O", 0.6428, 0.7331, 0.6798], ["O", 0.3379, 0.2081, 0.9596], ["O", 0.4762, 0.3476, 0.8703], ["O", 0.8849, 0.5208, 0.6652], ["O", 0.0144, 0.9832, 0.624], ["O", 0.1318, 0.4702, 0.7656], ["Si", 0.2738, 0.2043, 0.7843], ["La", 0.204, 0.1111, 0.8505], ["La", 0.5862, 0.5962, 0.9408], ["O", 0.7573, 0.2491, 0.6583], ["O", 0.1146, 0.8669, 0.8451], ["O", 0.8094, 0.3766, 0.7703], ["La", 0.2765, 0.5106, 0.8027], ["O", 0.0068, 0.9804, 0.9613], ["Si", 0.5535, 0.2906, 0.8474], ["O", 0.9238, 0.5264, 0.9127], ["O", 0.8044, 0.6467, 0.7619], ["O", 0.3018, 0.8738, 0.7585], ["La", 0.0409, 0.6159, 0.7566], ["Si", 0.3576, 0.8539, 0.7281], ["O", 0.2371, 0.7035, 0.891], ["La", 0.8211, 0.7592, 0.7216], ["Si", 0.9943, 0.8371, 0.6381], ["Si", 0.7585, 0.2161, 0.7777], ["O", 0.0216, 0.0952, 0.8204], ["O", 0.6106, 0.1338, 0.7925], ["La", 0.1368, 0.1936, 0.9296], ["La", 0.4748, 0.2248, 0.9215], ["O", 0.1525, 0.2, 0.7635], ["O", 0.1737, 0.3153, 0.6245], ["La", 0.678, 0.0364, 0.9381], ["Si", 0.6897, 0.9706, 0.7366], ["O", 0.4222, 0.1493, 0.8355], ["La", 0.2523, 0.8601, 0.9171], ["Si", 0.8537, 0.048, 0.8714], ["O", 0.3904, 0.4171, 0.913], ["Si", 0.8682, 0.5105, 0.7004], ["Si", 0.985, 0.8296, 0.9505], ["Si", 0.9635, 0.2036, 0.8216], ["O", 0.9791, 0.6663, 0.7115], ["O", 0.689, 0.8582, 0.7604], ["O", 0.1264, 0.8176, 0.6282], ["O", 0.7097, 0.0336, 0.8873], ["O", 0.1099, 0.1671, 0.7024], ["O", 0.755, 0.1313, 0.7483], ["O", 0.6365, 0.791, 0.6279], ["O", 0.3026, 0.6306, 0.9592], ["O", 0.9598, 0.4381, 0.6223], ["O", 0.5987, 0.628, 0.8885], ["La", 0.9573, 0.8827, 0.792], ["O", 0.4832, 0.0233, 0.9004], ["O", 0.8521, 0.7011, 0.6247], ["O", 0.3193, 0.9376, 0.7049], ["O", 0.4754, 0.0099, 0.9589], ["O", 0.6383, 0.2301, 0.8663], ["O", 0.2639, 0.6883, 0.7206], ["O", 0.8363, 0.7024, 0.9623], ["O", 0.024, 0.4867, 0.9633], ["O", 0.8365, 0.1293, 0.8443], ["O", 0.5107, 0.5836, 0.7759], ["O", 0.216, 0.0441, 0.796], ["Si", 0.7828, 0.4242, 0.9301], ["O", 0.2621, 0.4793, 0.6703], ["La", 0.0893, 0.4905, 0.877], ["Si", 0.2892, 0.4663, 0.6382], ["O", 0.0768, 0.3587, 0.8317], ["O", 0.481, 0.7738, 0.8012], ["O", 0.3151, 0.3155, 0.8094], ["O", 0.4386, 0.788, 0.6633], ["O", 0.5511, 0.0476, 0.6257], ["Si", 0.4527, 0.4772, 0.8818], ["La", 0.6588, 0.5633, 0.6568], ["La", 0.964, 0.0807, 0.6688], ["O", 0.2771, 0.5938, 0.6228], ["O", 0.924, 0.4123, 0.713], ["O", 0.1356, 0.4234, 0.9195], ["O", 0.6956, 0.9902, 0.6647], ["O", 0.8095, 0.9865, 0.715], ["O", 0.2191, 0.6954, 0.8263], ["La", 0.0252, 0.2754, 0.7377], ["O", 0.0221, 0.9053, 0.7456], ["O", 0.9712, 0.5974, 0.8527], ["Si", 0.5933, 0.8189, 0.6596], ["O", 0.5213, 0.9562, 0.8485], ["Si", 0.1582, 0.4821, 0.951], ["Si", 0.6959, 0.1001, 0.642], ["Si", 0.8285, 0.3981, 0.6418], ["O", 0.65, 0.4193, 0.828], ["O", 0.8134, 0.8879, 0.866], ["O", 0.7189, 0.2604, 0.9236], ["O", 0.1837, 0.3612, 0.966]]}, "structure_after_r2scan": {"lattice_angstrom": [[9.567, 5.524, 0.0], [-9.567, 5.524, 0.0], [0.0, 0.0, 47.762]], "sites_fractional": [["Ga", 0.998, 0.494, 0.5866], ["Ga", 0.1593, 0.8277, 0.5896], ["Ga", 0.9964, 0.9959, 0.5864], ["Ga", 0.1638, 0.33, 0.587], ["Ga", 0.3273, 0.6603, 0.5876], ["Ga", 0.3302, 0.164, 0.5816], ["Ga", 0.4898, 0.4983, 0.5893], ["Ga", 0.662, 0.8289, 0.5903], ["Ga", 0.5069, 0.0049, 0.5891], ["Ga", 0.6702, 0.339, 0.5874], ["Ga", 0.833, 0.6671, 0.5863], ["Ga", 0.8352, 0.1644, 0.5857], ["N", 0.1629, 0.6659, 0.5746], ["N", 0.3325, 0.996, 0.5763], ["N", 0.1637, 0.1629, 0.5733], ["N", 0.3302, 0.4962, 0.5727], ["N", 0.4964, 0.8324, 0.5757], ["N", 0.4983, 0.3336, 0.5754], ["N", 0.6606, 0.6613, 0.5753], ["N", 0.8284, 0.992, 0.5737], ["N", 0.6691, 0.1719, 0.5737], ["N", 0.8347, 0.5025, 0.5731], ["N", 0.0001, 0.8322, 0.5729], ["N", 0.0005, 0.3294, 0.5727], ["Ga", 0.1661, 0.6666, 0.5336], ["Ga", 0.3331, 0.9971, 0.5334], ["Ga", 0.1647, 0.1665, 0.5323], ["Ga", 0.3332, 0.4997, 0.5328], ["Ga", 0.4999, 0.8329, 0.5342], ["Ga", 0.5016, 0.3357, 0.533], ["Ga", 0.6656, 0.6664, 0.534], ["Ga", 0.8319, 0.9979, 0.5332], ["Ga", 0.6673, 0.1677, 0.5331], ["Ga", 0.8342, 0.501, 0.5328], ["Ga", 0.0002, 0.833, 0.5329], ["Ga", 0.0003, 0.333, 0.5326], ["N", 0.0, 0.5, 0.5197], ["N", 0.1667, 0.8333, 0.5197], ["N", 0.0, 0.0, 0.5197], ["N", 0.1667, 0.3333, 0.5197], ["N", 0.3333, 0.6667, 0.5197], ["N", 0.3333, 0.1667, 0.5197], ["N", 0.5, 0.5, 0.5197], ["N", 0.6667, 0.8333, 0.5197], ["N", 0.5, 0.0, 0.5197], ["N", 0.6667, 0.3333, 0.5197], ["N", 0.8333, 0.6667, 0.5197], ["N", 0.8333, 0.1667, 0.5197], ["Ga", 0.0, 0.5, 0.4787], ["Ga", 0.1667, 0.8333, 0.4787], ["Ga", 0.0, 0.0, 0.4787], ["Ga", 0.1667, 0.3333, 0.4787], ["Ga", 0.3333, 0.6667, 0.4787], ["Ga", 0.3333, 0.1667, 0.4787], ["Ga", 0.5, 0.5, 0.4787], ["Ga", 0.6667, 0.8333, 0.4787], ["Ga", 0.5, 0.0, 0.4787], ["Ga", 0.6667, 0.3333, 0.4787], ["Ga", 0.8333, 0.6667, 0.4787], ["Ga", 0.8333, 0.1667, 0.4787], ["N", 0.1667, 0.6667, 0.4653], ["N", 0.3333, 1.0, 0.4653], ["N", 0.1667, 0.1667, 0.4653], ["N", 0.3333, 0.5, 0.4653], ["N", 0.5, 0.8333, 0.4653], ["N", 0.5, 0.3333, 0.4653], ["N", 0.6667, 0.6667, 0.4653], ["N", 0.8333, 1.0, 0.4653], ["N", 0.6667, 0.1667, 0.4653], ["N", 0.8333, 0.5, 0.4653], ["N", 0.0, 0.8333, 0.4653], ["N", 1.0, 0.3333, 0.4653], ["Ga", 0.1667, 0.6667, 0.4243], ["Ga", 0.3333, 1.0, 0.4243], ["Ga", 0.1667, 0.1667, 0.4243], ["Ga", 0.3333, 0.5, 0.4243], ["Ga", 0.5, 0.8333, 0.4243], ["Ga", 0.5, 0.3333, 0.4243], ["Ga", 0.6667, 0.6667, 0.4243], ["Ga", 0.8333, 1.0, 0.4243], ["Ga", 0.6667, 0.1667, 0.4243], ["Ga", 0.8333, 0.5, 0.4243], ["Ga", 0.0, 0.8333, 0.4243], ["Ga", 1.0, 0.3333, 0.4243], ["N", 0.0, 0.5, 0.4109], ["N", 0.1667, 0.8333, 0.4109], ["N", 0.0, 0.0, 0.4109], ["N", 0.1667, 0.3333, 0.4109], ["N", 0.3333, 0.6667, 0.4109], ["N", 0.3333, 0.1667, 0.4109], ["N", 0.5, 0.5, 0.4109], ["N", 0.6667, 0.8333, 0.4109], ["N", 0.5, 0.0, 0.4109], ["N", 0.6667, 0.3333, 0.4109], ["N", 0.8333, 0.6667, 0.4109], ["N", 0.8333, 0.1667, 0.4109], ["Ga", 0.0, 0.5, 0.3699], ["Ga", 0.1667, 0.8333, 0.3699], ["Ga", 0.0, 0.0, 0.3699], ["Ga", 0.1667, 0.3333, 0.3699], ["Ga", 0.3333, 0.6667, 0.3699], ["Ga", 0.3333, 0.1667, 0.3699], ["Ga", 0.5, 0.5, 0.3699], ["Ga", 0.6667, 0.8333, 0.3699], ["Ga", 0.5, 0.0, 0.3699], ["Ga", 0.6667, 0.3333, 0.3699], ["Ga", 0.8333, 0.6667, 0.3699], ["Ga", 0.8333, 0.1667, 0.3699], ["N", 0.1667, 0.6667, 0.3565], ["N", 0.3333, 1.0, 0.3565], ["N", 0.1667, 0.1667, 0.3565], ["N", 0.3333, 0.5, 0.3565], ["N", 0.5, 0.8333, 0.3565], ["N", 0.5, 0.3333, 0.3565], ["N", 0.6667, 0.6667, 0.3565], ["N", 0.8333, 1.0, 0.3565], ["N", 0.6667, 0.1667, 0.3565], ["N", 0.8333, 0.5, 0.3565], ["N", 0.0, 0.8333, 0.3565], ["N", 1.0, 0.3333, 0.3565], ["H", 0.3333, 1.0, 0.3352], ["H", 0.1667, 0.1667, 0.3352], ["H", 0.3333, 0.5, 0.3352], ["H", 0.5, 0.8333, 0.3352], ["H", 0.6667, 0.6667, 0.3352], ["H", 0.6667, 0.1667, 0.3352], ["H", 0.8333, 0.5, 0.3352], ["H", 0.0, 0.8333, 0.3352], ["H", 1.0, 0.3333, 0.3352], ["Ga", 0.0063, 0.5025, 0.0008], ["Ga", 0.1654, 0.8347, 0.9981], ["Ga", 0.9989, 0.9998, 0.9995], ["Ga", 0.1656, 0.3324, 0.0028], ["Ga", 0.3349, 0.6688, 0.9979], ["Ga", 0.3317, 0.1699, 0.9972], ["Ga", 0.4984, 0.4953, 0.0097], ["Ga", 0.6658, 0.8366, 0.9981], ["Ga", 0.4982, 0.0095, 0.9979], ["Ga", 0.6782, 0.3423, 0.9991], ["Ga", 0.8368, 0.6681, 0.9995], ["Ga", 0.8426, 0.1702, 0.9996], ["N", 0.1728, 0.6733, 0.0129], ["N", 0.3297, 0.0032, 0.0121], ["N", 0.1657, 0.1656, 0.0135], ["N", 0.3351, 0.5033, 0.0147], ["N", 0.499, 0.8379, 0.0116], ["N", 0.504, 0.3305, 0.0137], ["N", 0.6668, 0.667, 0.0125], ["N", 0.8323, 0.9961, 0.0135], ["N", 0.6723, 0.1724, 0.0123], ["N", 0.842, 0.5072, 0.014], ["N", 0.0006, 0.8345, 0.0136], ["N", 0.0019, 0.3355, 0.0153], ["Ga", 0.1676, 0.6684, 0.0536], ["Ga", 0.3324, 0.9998, 0.0531], ["Ga", 0.1663, 0.1654, 0.0541], ["Ga", 0.3311, 0.5011, 0.0556], ["Ga", 0.4995, 0.8344, 0.053], ["Ga", 0.5003, 0.3292, 0.0549], ["Ga", 0.6699, 0.6701, 0.0547], ["Ga", 0.8336, 0.9997, 0.0539], ["Ga", 0.6677, 0.1671, 0.0533], ["Ga", 0.8349, 0.5011, 0.0543], ["Ga", 0.0011, 0.834, 0.0539], ["Ga", 0.999, 0.3331, 0.055], ["N", 0.0, 0.5, 0.0678], ["N", 0.1667, 0.8333, 0.0678], ["N", 0.0, 0.0, 0.0678], ["N", 0.1667, 0.3333, 0.0678], ["N", 0.3333, 0.6667, 0.0678], ["N", 0.3333, 0.1667, 0.0678], ["N", 0.5, 0.5, 0.0678], ["N", 0.6667, 0.8333, 0.0678], ["N", 0.5, 0.0, 0.0678], ["N", 0.6667, 0.3333, 0.0678], ["N", 0.8333, 0.6667, 0.0678], ["N", 0.8333, 0.1667, 0.0678], ["Ga", 0.0, 0.5, 0.1088], ["Ga", 0.1667, 0.8333, 0.1088], ["Ga", 0.0, 0.0, 0.1088], ["Ga", 0.1667, 0.3333, 0.1088], ["Ga", 0.3333, 0.6667, 0.1088], ["Ga", 0.3333, 0.1667, 0.1088], ["Ga", 0.5, 0.5, 0.1088], ["Ga", 0.6667, 0.8333, 0.1088], ["Ga", 0.5, 0.0, 0.1088], ["Ga", 0.6667, 0.3333, 0.1088], ["Ga", 0.8333, 0.6667, 0.1088], ["Ga", 0.8333, 0.1667, 0.1088], ["N", 0.1667, 0.6667, 0.1222], ["N", 0.3333, 1.0, 0.1222], ["N", 0.1667, 0.1667, 0.1222], ["N", 0.3333, 0.5, 0.1222], ["N", 0.5, 0.8333, 0.1222], ["N", 0.5, 0.3333, 0.1222], ["N", 0.6667, 0.6667, 0.1222], ["N", 0.8333, 1.0, 0.1222], ["N", 0.6667, 0.1667, 0.1222], ["N", 0.8333, 0.5, 0.1222], ["N", 0.0, 0.8333, 0.1222], ["N", 1.0, 0.3333, 0.1222], ["Ga", 0.1667, 0.6667, 0.1631], ["Ga", 0.3333, 1.0, 0.1631], ["Ga", 0.1667, 0.1667, 0.1631], ["Ga", 0.3333, 0.5, 0.1631], ["Ga", 0.5, 0.8333, 0.1631], ["Ga", 0.5, 0.3333, 0.1631], ["Ga", 0.6667, 0.6667, 0.1631], ["Ga", 0.8333, 1.0, 0.1631], ["Ga", 0.6667, 0.1667, 0.1631], ["Ga", 0.8333, 0.5, 0.1631], ["Ga", 0.0, 0.8333, 0.1631], ["Ga", 1.0, 0.3333, 0.1631], ["N", 0.0, 0.5, 0.1765], ["N", 0.1667, 0.8333, 0.1765], ["N", 0.0, 0.0, 0.1765], ["N", 0.1667, 0.3333, 0.1765], ["N", 0.3333, 0.6667, 0.1765], ["N", 0.3333, 0.1667, 0.1765], ["N", 0.5, 0.5, 0.1765], ["N", 0.6667, 0.8333, 0.1765], ["N", 0.5, 0.0, 0.1765], ["N", 0.6667, 0.3333, 0.1765], ["N", 0.8333, 0.6667, 0.1765], ["N", 0.8333, 0.1667, 0.1765], ["Ga", 0.0, 0.5, 0.2175], ["Ga", 0.1667, 0.8333, 0.2175], ["Ga", 0.0, 0.0, 0.2175], ["Ga", 0.1667, 0.3333, 0.2175], ["Ga", 0.3333, 0.6667, 0.2175], ["Ga", 0.3333, 0.1667, 0.2175], ["Ga", 0.5, 0.5, 0.2175], ["Ga", 0.6667, 0.8333, 0.2175], ["Ga", 0.5, 0.0, 0.2175], ["Ga", 0.6667, 0.3333, 0.2175], ["Ga", 0.8333, 0.6667, 0.2175], ["Ga", 0.8333, 0.1667, 0.2175], ["N", 0.1667, 0.6667, 0.2309], ["N", 0.3333, 1.0, 0.2309], ["N", 0.1667, 0.1667, 0.2309], ["N", 0.3333, 0.5, 0.2309], ["N", 0.5, 0.8333, 0.2309], ["N", 0.5, 0.3333, 0.2309], ["N", 0.6667, 0.6667, 0.2309], ["N", 0.8333, 1.0, 0.2309], ["N", 0.6667, 0.1667, 0.2309], ["N", 0.8333, 0.5, 0.2309], ["N", 0.0, 0.8333, 0.2309], ["N", 1.0, 0.3333, 0.2309], ["H", 0.3333, 1.0, 0.2523], ["H", 0.1667, 0.1667, 0.2523], ["H", 0.3333, 0.5, 0.2523], ["H", 0.5, 0.8333, 0.2523], ["H", 0.6667, 0.6667, 0.2523], ["H", 0.6667, 0.1667, 0.2523], ["H", 0.8333, 0.5, 0.2523], ["H", 0.0, 0.8333, 0.2523], ["H", 1.0, 0.3333, 0.2523], ["O", 0.448, 0.4859, 0.6285], ["O", 0.6958, 0.3954, 0.6251], ["O", 0.5402, 0.9226, 0.7295], ["La", 0.6434, 0.4531, 0.7834], ["O", 0.4272, 0.2526, 0.7624], ["Si", 0.1304, 0.7482, 0.8347], ["O", 0.7061, 0.4192, 0.9638], ["O", 0.2635, 0.1062, 0.8988], ["La", 0.5644, 0.7831, 0.8516], ["O", 0.9105, 0.2178, 0.7906], ["O", 0.6693, 0.4778, 0.9166], ["O", 0.3699, 0.5162, 0.8587], ["La", 0.4137, 0.9809, 0.8048], ["O", 0.639, 0.814, 0.9598], ["La", 0.2197, 0.6749, 0.6764], ["O", 0.7224, 0.7834, 0.8112], ["La", 0.8365, 0.6501, 0.8838], ["O", 0.13, 0.8264, 0.9594], ["Si", 0.6002, 0.0845, 0.874], ["O", 0.9624, 0.8532, 0.6706], ["Si", 0.6123, 0.7584, 0.7863], ["O", 0.0097, 0.1456, 0.8852], ["O", 0.9901, 0.8338, 0.9147], ["O", 0.7241, 0.5077, 0.7031], ["O", 0.8263, 0.1282, 0.623], ["O", 0.8673, 0.1524, 0.963], ["O", 0.042, 0.7427, 0.8069], ["La", 0.2403, 0.0742, 0.7287], ["O", 0.6453, 0.7366, 0.6798], ["O", 0.3373, 0.2152, 0.9605], ["O", 0.4892, 0.3607, 0.8701], ["O", 0.8854, 0.5254, 0.6653], ["O", 0.0117, 0.9822, 0.6244], ["O", 0.1397, 0.4857, 0.7649], ["Si", 0.2977, 0.2238, 0.7832], ["La", 0.2393, 0.1468, 0.8486], ["La", 0.5709, 0.603, 0.9406], ["O", 0.7562, 0.2518, 0.659], ["O", 0.2165, 0.9112, 0.8466], ["O", 0.8284, 0.3922, 0.7708], ["La", 0.2929, 0.5225, 0.8001], ["O", 0.0131, 0.9844, 0.9605], ["Si", 0.5816, 0.3178, 0.8484], ["O", 0.9196, 0.5454, 0.9157], ["O", 0.8281, 0.657, 0.7643], ["O", 0.3102, 0.8846, 0.759], ["La", 0.0496, 0.6331, 0.7603], ["Si", 0.3697, 0.8651, 0.729], ["O", 0.3089, 0.7217, 0.8873], ["La", 0.8305, 0.7646, 0.7232], ["Si", 0.9924, 0.8361, 0.6384], ["Si", 0.7786, 0.2305, 0.777], ["O", 0.038, 0.1058, 0.8203], ["O", 0.6329, 0.1508, 0.7923], ["La", 0.1393, 0.1934, 0.9276], ["La", 0.4783, 0.2227, 0.9245], ["O", 0.1809, 0.2282, 0.7626], ["O", 0.1765, 0.3171, 0.6249], ["La", 0.6786, 0.0412, 0.9378], ["Si", 0.7028, 0.9821, 0.7368], ["O", 0.4597, 0.1895, 0.8314], ["La", 0.2366, 0.8627, 0.9003], ["Si", 0.8603, 0.0571, 0.8704], ["O", 0.3834, 0.4162, 0.9123], ["Si", 0.8773, 0.5158, 0.7008], ["Si", 0.9928, 0.8343, 0.9485], ["Si", 0.9786, 0.2133, 0.8209], ["O", 0.9897, 0.6702, 0.7125], ["O", 0.7064, 0.8738, 0.7611], ["O", 0.1256, 0.8188, 0.6283], ["O", 0.7251, 0.0567, 0.8874], ["O", 0.1171, 0.1703, 0.702], ["O", 0.7722, 0.1451, 0.7475], ["O", 0.6386, 0.7961, 0.6279], ["O", 0.3145, 0.6213, 0.9598], ["O", 0.9578, 0.4361, 0.6227], ["O", 0.5925, 0.6339, 0.8894], ["La", 0.9656, 0.8967, 0.7926], ["O", 0.49, 0.0351, 0.8999], ["O", 0.8506, 0.7006, 0.6248], ["O", 0.3297, 0.946, 0.7054], ["O", 0.4982, 0.0438, 0.9607], ["O", 0.6566, 0.2498, 0.8675], ["O", 0.2814, 0.6993, 0.7214], ["O", 0.8438, 0.7091, 0.9613], ["O", 0.0333, 0.495, 0.9636], ["O", 0.8495, 0.1415, 0.843], ["O", 0.5328, 0.5988, 0.7753], ["O", 0.2333, 0.064, 0.7955], ["Si", 0.7802, 0.4338, 0.932], ["O", 0.2636, 0.4805, 0.6708], ["La", 0.1412, 0.5103, 0.8738], ["Si", 0.2904, 0.4688, 0.6387], ["O", 0.0956, 0.3679, 0.8303], ["O", 0.4934, 0.7839, 0.8011], ["O", 0.3431, 0.3361, 0.8084], ["O", 0.4391, 0.7885, 0.663], ["O", 0.551, 0.0516, 0.626], ["Si", 0.4536, 0.4802, 0.8821], ["La", 0.6612, 0.5645, 0.6587], ["La", 0.9635, 0.0784, 0.6701], ["O", 0.2757, 0.5939, 0.6229], ["O", 0.9342, 0.4149, 0.7108], ["O", 0.1379, 0.4317, 0.9186], ["O", 0.6934, 0.9926, 0.6654], ["O", 0.8151, 0.9894, 0.7142], ["O", 0.232, 0.6875, 0.8256], ["La", 0.0423, 0.2927, 0.7374], ["O", 0.0303, 0.9192, 0.7456], ["O", 0.0358, 0.6608, 0.862], ["Si", 0.5942, 0.8214, 0.6596], ["O", 0.5362, 0.978, 0.8482], ["Si", 0.162, 0.4828, 0.9506], ["Si", 0.6951, 0.1027, 0.6426], ["Si", 0.8282, 0.4005, 0.6424], ["O", 0.6912, 0.458, 0.8328], ["O", 0.8049, 0.8927, 0.8665], ["O", 0.7248, 0.2717, 0.9253], ["O", 0.1741, 0.3531, 0.9652]]}, "definitions": "The barrier for holes is the channel's valence edge less the insulator's, and that for electrons is the insulator's conduction edge less the channel's. By our own rule, the glass's valence edge passes over one filled level for every 20 anions, which in oxides usually puts it 0.2 to 0.7 eV under the highest, and with nitrogen can put it further. Its conduction edge passes over up to as many empty levels that are spread over fewer than ten atoms.", "run_times": ["r²SCAN and HSE06 on the channel's crystal (4 atoms): 11 s on 16 vCPUs (Intel Xeon).", "melt, quench and vibrations of the glass with PET-MAD, 6 runs (99 atoms): 2,179 to 2,580 s each on 4 vCPUs (AMD EPYC).", "r²SCAN relaxation of the glass in the DFT code, 6 runs (99 atoms): 121 to 336 s each on 16 vCPUs (AMD EPYC, Intel Xeon).", "levels of the glass in the DFT code, once with HSE06 and twice with dielectric-dependent PBE0, 6 runs (99 atoms): 197 to 767 s each on 16 vCPUs (AMD EPYC, Intel Xeon).", "melt and quench of the insulator on the channel with PET-MAD, 10 runs (287 atoms): 859 to 2,000 s each on 16 vCPUs (AMD EPYC, Intel Xeon).", "r²SCAN relaxation of the stack in the DFT code, 10 runs (377 atoms): 502 to 1,003 s each on 16 vCPUs (AMD EPYC, Intel Xeon)."]}